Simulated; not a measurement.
{"formula": "K2Mg2AsP", "space_group": "P4mm", "property": "point defect", "of": {"defect": "P vacancy"}, "method": {"name": "DD-RSH-CAM supercell at one k-point, with the atoms held where r²SCAN+rVV10 left them after a search in PBEsol, and corrected for its size", "program": "VASP 6.6.1, with our DFT code for the band gap and the permittivities, and pydefect 0.10.1 for the correction", "known_error": "Seven anion vacancies' levels were 0.2 eV from measured ones on average."}, "notes": ["Charges from +3 to −3 were calculated, in a supercell of 48 atoms whose images lie 11.8 Å apart. There, at one mean-value k-point, away from Γ, VASP relaxed 19 defect structures with PBEsol, and then, with r²SCAN+rVV10, the best at each charge that the defect held. A relaxation stops, often at its first step in the second functional, once it is predicted to gain under 4 meV more in the first or 8 meV in the second, and that gain is counted. One that runs out of steps may have up to 50 meV left. The size correction (after Kumagai and Oba) uses a static permittivity of 8.2 to 11.2 by axis.", "The remaining notes are on the crystal's structure and ground state.", "The gap in r²SCAN+rVV10 is typically 20 to 30% too narrow, by our tests."], "caution": "Some of these results are doubtful; see the notes after them.", "structure": {"cell": {"a": 4.481, "c": 7.607}, "sites": [["K", "1a", 0, 0, 0], ["K", "1b", 0.5, 0.5, 0.2791], ["Mg", "2c", 0.5, 0, 0.645], ["As", "1a", 0, 0, 0.4495], ["P", "1b", 0.5, 0.5, 0.8278]], "relaxed_in": "r²SCAN+rVV10", "starting_structure": "a calculated one from the Open Quantum Materials Database"}, "values": {"host_band_gap_eV": 2.69, "stable_charges": [3, 2, 1, 0], "transition_levels": [{"charges": "+3/+2", "above_valence_band_eV": 0.1, "below_conduction_band_eV": 2.59}, {"charges": "+2/+1", "above_valence_band_eV": 0.76, "below_conduction_band_eV": 1.93}, {"charges": "+1/0", "above_valence_band_eV": 2.26, "below_conduction_band_eV": 0.43}]}, "ground_state": {"method": "r²SCAN+rVV10", "program": "our DFT code", "energy_above_hull_meV_per_atom": 2, "magnetic_order": "none"}, "notes_on_the_results": {"notes": ["VASP then ran DD-RSH-CAM on six of the defect's structures and on the perfect cell, with the atoms held. Those are the states that were stable in r²SCAN or might become so, and the hybrid hasn't tested any other charge. The valence-band top is the perfect cell's highest level, moved by r²SCAN's step from its k-point to the true top, and the gap of 2.7 eV is DD-RSH-CAM's by our DFT code. DD-RSH-CAM's share of exact exchange falls from 100% at short range to 18% at long range, which is the inverse of the crystal's electronic permittivity, and is half way between at 0.4 Å.", "As the Fermi level rises through the gap, the defect's charge goes from +3 to +2, then +1, then 0. (+3/+2) lies 0.10 eV above the valence-band top and 2.59 eV below the conduction-band bottom. (+2/+1) lies 0.76 eV above the valence-band top and 1.93 eV below the conduction-band bottom. (+1/0) lies 2.26 eV above the valence-band top and 0.43 eV below the conduction-band bottom. No negative state was found to be stable in the gap (though −1 misses by under 0.01 eV).", "Counting from the valence-band top, the study from r²SCAN+rVV10's energies, in HSE06's gap of 2.3 eV, has (+2/+1) at 0.50 eV; (+1/0) at 1.94 eV. That puts (+2/+1) 1.77 eV and (+1/0) 0.33 eV below HSE06's conduction-band bottom.", "At a charge of +3, its 4 nearest Mg (at first 2.64 Å away) move about 0.35 Å outwards. At a charge of +2, with one unpaired electron and 40% of the atoms' spin on four As and one K, its 4 nearest Mg (at first 2.64 Å away) move about 0.2 Å outwards. At a charge of +1, its 4 nearest Mg (at first 2.64 Å away) move about 0.05 Å outwards. At a charge of 0, with one unpaired electron, its 4 nearest Mg (at first 2.64 Å away) move by under 0.05 Å on average.", "That near the valence-band top, and at so high a charge, (+3/+2) may not lie in the gap at all, given the error of the correction for the cell's size."]}, "run_times": {"this_property": ["Our DFT code, r²SCAN DFPT permittivity and Born charges with their ground state (6 atoms, 100 k-points, further k-points of its own for the field's response): 42 s on 4 vCPUs (Intel Xeon).", "Our DFT code, RPA@r²SCAN dielectric matrix at one q-point with its ground state (6 atoms, 4 k-points, 637 empty bands, 150 eV screening cutoff): 10 s on 16 vCPUs (Intel Xeon).", "Our DFT code, DD-RSH-CAM single point (6 atoms, 75 k-points): 11 s on 16 vCPUs (AMD EPYC).", "Our DFT code, DD-RSH-CAM's screened stand-in single point with band energies (6 atoms, 75 k-points, bands at 1 k-point): 28 s on 16 vCPUs (Intel Xeon).", "Our DFT code, r²SCAN single point, 2 runs (6 atoms): 7 s (75 k-points) and 12 s (294 k-points) on 4 vCPUs (Intel Xeon).", "Our DFT code, r²SCAN single point with band energies, 3 runs (6 atoms): from 5 s (128 k-points, bands at 4 k-points) to 18 s (75 k-points, bands at 64 k-points) on 4 vCPUs, summing to 29 s.", "Our DFT code, HSE06 single point with band energies (6 atoms, 75 k-points, bands at 2 k-points): 14 s on 16 vCPUs (AMD EPYC).", "Our DFT code, r²SCAN DFPT Γ-point phonons, permittivity and Born charges with their ground state (6 atoms, 100 k-points, further k-points of its own for the field's response): 39 s on 4 vCPUs (AMD EPYC).", "pydefect, finite-size charge corrections, 30 runs: 2 to 3 s each on 4 vCPUs, summing to 68 s.", "Its runs, timed or not, include those on the perfect crystal, and the semilocal search for the defect's structures."]}}